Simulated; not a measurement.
{"formula": "Ag2CdSiS4", "space_group": "Pmn2_1", "property": "self-trapping of a carrier as a small polaron", "of": {"carrier": "hole"}, "method": {"name": "r²SCAN supercell at one k-point, searched from several distortions in PBEsol, with the carrier's self-interaction avoided by taking its energy from an orbital of the distorted, neutral cell and its forces from a run with a twentieth of it", "program": "VASP 6.6.1, with our DFT code for the permittivities", "known_error": "In 34 cases in oxides and halides, of which only three were free holes, it agreed with measurement on whether a carrier traps itself."}, "notes": ["A starting distortion around a single atom was calculated for S and Ag, and for no other element.", "Only a few of the crystal's bonds and sites were distorted, so a trap elsewhere isn't ruled out.", "The remaining notes are on the crystal's structure and ground state.", "r²SCAN puts Cu's and Ag's filled d levels too high, so such a compound's gap is typically 0.6 to 1.1 eV too narrow, and can close."], "structure": {"cell": {"a": 7.649, "b": 7.043, "c": 6.607}, "sites": [["Ag", "4b", 0.2397, 0.1732, 0], ["Cd", "2a", 0, 0.3631, 0.4813], ["Si", "2a", 0, 0.6766, 0.9833], ["S", "2a", 0, 0.3945, 0.8677], ["S", "2a", 0, 0.6814, 0.3056], ["S", "4b", 0.2263, 0.828, 0.8799]], "relaxed_in": "r²SCAN", "starting_structure": "a calculated one from the Materials Cloud three-dimensional crystals database, as copied in the data set Massive Atomic Diversity"}, "values": {"trapping_energy_eV": 0.0}, "ground_state": {"method": "r²SCAN", "program": "our DFT code", "energy_above_hull_meV_per_atom": 0, "magnetic_order": "none"}, "notes_on_the_results": {"notes": ["The supercell has 48 atoms, and its images lie 9.7 Å apart. In that cell, at one mean-value k-point, away from Γ, VASP relaxed six starting distortions with PBEsol, in which none bound the hole, and then the likeliest of them with r²SCAN. In r²SCAN, at that k-point, the undistorted cell's highest filled orbital is 52% on S and 46% on Ag, counting only what lies within spheres about the atoms.", "No self-trapped hole was found. From the likeliest starting structure it spread too far to count as localised in both functionals, even when the forces that it exerts on the atoms were artificially increased. So the trapping energy is given as 0. A large polaron, wider than the cell, isn't ruled out."]}, "run_times": {"this_property": ["Our DFT code, r²SCAN single point (16 atoms, 36 k-points): 16 s on 4 vCPUs (AMD EPYC).", "Our DFT code, r²SCAN DFPT Γ-point phonons, permittivity and Born charges with their ground state (16 atoms, 48 k-points, further k-points of its own for the field's response): 98 s on 16 vCPUs (AMD EPYC).", "pydefect, finite-size charge corrections, 3 runs: 2 s each on 4 vCPUs (Intel Xeon), summing to 6 s."]}}